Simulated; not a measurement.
{"formula": "YMnIrGe2", "space_group": "I-4m2", "property": "altermagnetism and spin splitting", "method": {"name": "r²SCAN", "program": "dft", "known_error": "Its classing of a given order agreed with a second analysis for all 137 antiferromagnets in our tests, so it is as sure as the calculated order and structure."}, "notes": ["In the calculated order, spins are opposed in half of the Mn–Mn pairs at 4.02 Å and in all at 5.69 Å. The real crystal's pattern can be another.", "The values leave out spin–orbit coupling.", "The remaining notes are on the crystal's structure and ground state.", "r²SCAN can give a metal moments that are too large, or that the real one lacks, and can choose the wrong order."], "caution": "The crystal's structure or ground state is in some doubt; see the notes after the results.", "structure": {"cell": {"a": 4.023, "c": 10.803}, "sites": [["Y", "2a", 0, 0, 0], ["Mn", "2c", 0, 0.5, 0.25], ["Ir", "2d", 0, 0.5, 0.75], ["Ge", "4e", 0, 0, 0.3855]], "relaxed_in": "r²SCAN", "starting_structure": "a calculated one from the Alexandria database"}, "values": {"is_altermagnet": false, "largest_spin_moment_within_a_sphere_μB": 3.51}, "ground_state": {"method": "r²SCAN", "program": "dft", "energy_above_hull_meV_per_atom": 0, "magnetic_order": "antiferromagnetic"}, "notes_on_the_results": {"notes": ["It isn't an altermagnet, since a translation takes one spin's atoms to the other's, which makes the two spins' bands the same at every k-point. None of the orders that were searched is one.", "The remaining notes are on the crystal's structure and ground state.", "In its magnetic order, a distortion shifts atoms by up to 0.01 Å, which is averaged out in the structure that is given."]}}